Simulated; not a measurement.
{"formula": "Ba3Sb4O", "space_group": "P2_1/c", "property": "Mössbauer parameters", "of": {"nucleus": "121Sb"}, "method": {"name": "r²SCAN+rVV10", "program": "dft", "known_error": "In our tests its isomer shifts missed 16 measured ones by 0.5 mm/s on average, and its quadrupole couplings missed 83 measured ones of various elements, three of them Sb's, by 10% in the median."}, "notes": ["The parameters are for atoms at rest. Velocities are for the γ ray of 37.13 keV. The coupling is eQVzz, for the ground level's tabulated quadrupole moment Q of −543 mb (Stone, IAEA, INDC(NDS)-0833, 2021). A site's number counts its element's sites in the structure's order.", "The isomer shift is against InSb, from the density at the nucleus by a straight line that is fitted to the measured shifts of 16 sites. In our tests that line put InSb itself at +0.47 mm/s, and not at zero. How well it ranks similar crystals hasn't been tested.", "Spin–orbit coupling is left out, which can move the gradients at and beside Sb. In our tests it moved some heavy elements' by next to nothing, and Bi's in Bi₂Se₃ by over half.", "The remaining notes are on the crystal's structure and ground state.", "Without spin–orbit coupling, a narrow gap in r²SCAN+rVV10 of a compound of Sb, Te, Hg or Tl can be too wide as well as too narrow."], "values": {"sites": {"Sb1": {"isomer_shift_mm_per_s": -0.34, "quadrupole_coupling_mm_per_s": 16.97, "Vzz_1e21_V_per_m2": -38.7, "asymmetry": 0.66, "Vzz_axis": "at 89° to its shortest bond (to Sb)"}, "Sb2": {"isomer_shift_mm_per_s": -1.17, "quadrupole_coupling_mm_per_s": 19.62, "Vzz_1e21_V_per_m2": -44.8, "asymmetry": 0.6, "Vzz_axis": "at 88° to its shortest bond (to Sb)"}, "Sb3": {"isomer_shift_mm_per_s": -0.7, "quadrupole_coupling_mm_per_s": 18.12, "Vzz_1e21_V_per_m2": -41.3, "asymmetry": 0.43, "Vzz_axis": "at 85° to its shortest bond (to Sb)"}, "Sb4": {"isomer_shift_mm_per_s": -1.14, "quadrupole_coupling_mm_per_s": 19.77, "Vzz_1e21_V_per_m2": -45.1, "asymmetry": 0.32, "Vzz_axis": "at 90° to its shortest bond (to Sb)"}}, "mean_isomer_shift_mm_per_s": -0.84}, "structure": {"cell": {"a": 7.003, "b": 12.828, "c": 13.003, "beta": 112.5}, "sites": [["Ba", "4e", 0.1125, 0.0536, 0.2228], ["Ba", "4e", 0.2957, 0.5586, 0.0463], ["Ba", "4e", 0.3131, 0.2325, 0.981], ["Sb", "4e", 0.1523, 0.1564, 0.6864], ["Sb", "4e", 0.2036, 0.7298, 0.7642], ["Sb", "4e", 0.2208, 0.6544, 0.5627], ["Sb", "4e", 0.4325, 0.0165, 0.8422], ["O", "4e", 0.3331, 0.0872, 0.4216]], "relaxed_in": "r²SCAN+rVV10", "starting_structure": "a calculated one from the Materials Project"}, "ground_state": {"method": "r²SCAN+rVV10", "program": "dft", "energy_above_hull_meV_per_atom": 0, "magnetic_order": "none"}, "notes_on_the_results": {"notes": ["By Löwdin's projections, Sb2's valence shell holds 1.67 s and 3.44 p electrons, of which the p orbital along the axis of Vzz holds 1.47 electrons, and the two across it 0.98 each on average; Sb3's valence shell holds 1.64 s and 3.49 p electrons, of which the p orbital along the axis of Vzz holds 1.48 electrons, and the two across it 1.00 each on average; Sb4's valence shell holds 1.66 s and 3.43 p electrons, of which the p orbital along the axis of Vzz holds 1.47 electrons, and the two across it 0.98 each on average. These counts move charge from anions to cations, so they compare only between sites with like neighbours, and to about 0.03 electron. In our tests such counts followed large changes of a gradient, but not always those of about 10%. In a few test crystals an s electron was worth about −19 mm/s of shift, and a p electron +1."]}, "run_times": {"this_property": ["r²SCAN+rVV10 single point with electric field gradients (32 atoms, 45 k-points): 32 s on 16 vCPUs (AMD EPYC).", "r²SCAN+rVV10 single point (32 atoms, 45 k-points): 55 s on 16 vCPUs (AMD EPYC).", "Together these used 23 vCPU-minutes."]}}